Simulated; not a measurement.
{"formula": "Au13In2", "space_group": "P-1", "property": "Mössbauer parameters", "of": {"nucleus": "197Au"}, "method": {"name": "r²SCAN", "program": "dft", "known_error": "Those of linear gold(I) were 11 to 38% too small, and those of square-planar gold(III) up to 1.9 mm/s off, most of all where the measured one is near zero."}, "notes": ["Spin–orbit coupling is left out, which can move the gradients at and beside Au and In. In our tests it moved some heavy elements' by next to nothing, and Bi's in Bi₂Se₃ by over half.", "Where the asymmetry is near 1, the signs and Vzz's axis say little."], "caution": "Some of these results are doubtful; see the notes after them.", "structure": {"cell": {"a": 5.682, "b": 7.19, "c": 7.902, "alpha": 63.27, "beta": 87.44, "gamma": 78.49}, "sites": [["Au", "1a", 0, 0, 0], ["Au", "2i", 0.0062, 0.4292, 0.7738], ["Au", "2i", 0.1553, 0.7817, 0.785], ["Au", "2i", 0.2781, 0.1429, 0.4485], ["Au", "2i", 0.349, 0.3419, 0.0606], ["Au", "2i", 0.4189, 0.0846, 0.809], ["Au", "2i", 0.4965, 0.5032, 0.3152], ["In", "2i", 0.1637, 0.7996, 0.3929]], "relaxed_in": "r²SCAN", "starting_structure": "a calculated one from the Alexandria database"}, "values": {"sites": {"Au1": {"isomer_shift_mm_per_s": null, "quadrupole_splitting_mm_per_s": 1.95, "Vzz_1e21_V_per_m2": 18.0, "asymmetry": 0.38, "Vzz_axis": "at 68° to its shortest bond (to Au)"}, "Au2": {"isomer_shift_mm_per_s": null, "quadrupole_splitting_mm_per_s": 1.73, "Vzz_1e21_V_per_m2": 16.3, "asymmetry": 0.08, "Vzz_axis": "at 72° to its shortest bond (to Au)"}, "Au3": {"isomer_shift_mm_per_s": null, "quadrupole_splitting_mm_per_s": -1.11, "Vzz_1e21_V_per_m2": -9.35, "asymmetry": 0.86, "Vzz_axis": "along b"}, "Au4": {"isomer_shift_mm_per_s": null, "quadrupole_splitting_mm_per_s": -1.3, "Vzz_1e21_V_per_m2": -11.7, "asymmetry": 0.51, "Vzz_axis": "at 31° to its shortest bond (to Au)"}, "Au5": {"isomer_shift_mm_per_s": null, "quadrupole_splitting_mm_per_s": -0.91, "Vzz_1e21_V_per_m2": -8.49, "asymmetry": 0.26, "Vzz_axis": "at 16° to its shortest bond (to Au)"}, "Au6": {"isomer_shift_mm_per_s": null, "quadrupole_splitting_mm_per_s": -0.64, "Vzz_1e21_V_per_m2": -5.78, "asymmetry": 0.51, "Vzz_axis": "towards a neighbouring Au"}, "Au7": {"isomer_shift_mm_per_s": null, "quadrupole_splitting_mm_per_s": 1.08, "Vzz_1e21_V_per_m2": 10.0, "asymmetry": 0.29, "Vzz_axis": "towards a neighbouring In"}}}, "ground_state": {"method": "r²SCAN", "program": "dft", "energy_above_hull_meV_per_atom": 33, "magnetic_order": "none"}, "notes_on_the_results": {"notes": ["The parameters are for atoms at rest. Velocities are for the γ ray of 77.3 keV. The splitting has the sign of eQVzz, for the ground level's tabulated quadrupole moment Q of +547 mb (Stone, IAEA, INDC(NDS)-0833, 2021). A site's number counts its element's sites in the structure's order.", "At Au1 the isomer shift comes out as +1.33 mm/s.", "At Au2 the isomer shift comes out as +0.36 mm/s.", "At Au3 the isomer shift comes out as −0.26 mm/s.", "At Au3, a coarser mesh of k-points changes the quadrupole splitting by 0.07 mm/s.", "At Au4 the isomer shift comes out as +0.90 mm/s.", "At Au4, a coarser mesh of k-points changes the quadrupole splitting by 0.07 mm/s.", "At Au5 the isomer shift comes out as −0.62 mm/s.", "At Au6 the isomer shift comes out as +0.48 mm/s.", "At Au6, a coarser mesh of k-points changes the quadrupole splitting by 0.05 mm/s.", "At Au7 the isomer shift comes out as +0.49 mm/s.", "By Löwdin's projections in the DFT code, Au1's d orbitals hold 9.73 electrons, and dxy + dx²−y² − (dxz + dyz)/2 − dz² is −0.02, with z along the axis of Vzz; Au2's d orbitals hold 9.75 electrons, and dxy + dx²−y² − (dxz + dyz)/2 − dz² is −0.04, with z along the axis of Vzz; Au4's d orbitals hold 9.73 electrons, and dxy + dx²−y² − (dxz + dyz)/2 − dz² is −0.01, with z along the axis of Vzz. These counts move charge from anions to cations, so they compare only between sites with like neighbours, and to about 0.03 electron. A positive imbalance makes Vzz more positive, but uneven p orbitals, which aren't counted, often outweigh it.", "The isomer shift is against a source in Pt, from the density at the nucleus by a straight line that is fitted to the measured shifts of 12 sites. It misses those by nearly a fifth of their range, so the shift isn't given as a value."]}, "run_times": {"this_property": ["r²SCAN single point with electric field gradients (15 atoms, 693 k-points): 1.8 min on 16 vCPUs (Intel Xeon).", "r²SCAN single point with electric field gradients on a coarser k-mesh as a check (15 atoms, 378 k-points): 80 s on 16 vCPUs (Intel Xeon).", "r²SCAN single point (15 atoms, 378 k-points): 49 s on 16 vCPUs (AMD EPYC).", "Together these used 64 vCPU-minutes."]}}